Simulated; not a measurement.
{"formula": "TaN", "space_group": "Fm-3m", "property": "relaxed structure and ground state", "method": {"name": "r²SCAN0", "program": "dft", "in_general": "The crystal is relaxed with density functional theory in a plane-wave PAW code, using r²SCAN0, a hybrid of r²SCAN with a quarter of exact exchange, with spin. DFT starts from a learned potential's guess (PET-MAD or PET-OMat) where that lies near the starting structure, and from the starting structure too where the guess goes far. A few collinear magnetic orders are tried wherever a moment survives, and the relaxation keeps the starting symmetry unless such an order lowers it. All this is at 0 K, for perfectly ordered crystals, without zero-point energy, spin–orbit coupling, a Hubbard U or long-range dispersion forces. Here r²SCAN relaxes each crystal first and searches its magnetic orders. r²SCAN0 then relaxes it again on a coarser k-mesh, and its energy is corrected to the usual mesh by the change that r²SCAN shows between the two. In HSE06, where we tested it, that leaves an error of about 2 meV per atom in an insulator, and up to 20 in a metal. Where both functionals give a crystal no moments and a gap of over 0.15 eV, and r²SCAN shows that the coarser mesh displaces its structure, that is corrected in the same way."}, "notes": ["r²SCAN0 began from r²SCAN's result, and ran on a coarser k-mesh. Its energy is corrected to the usual mesh by the change that r²SCAN shows between the two, which in a metal leaves it uncertain by 5 to 20 meV per atom."], "values": {"volume_Å3_per_atom": 10.45, "density_g_per_cm3": 15.49, "formation_energy_eV_per_atom": -0.942, "band_gap_eV": 0.0, "magnetic_order": "none"}, "structure": {"cell": {"a": 4.372}, "sites": [["Ta", "4a", 0, 0, 0], ["N", "4b", 0.5, 0.5, 0.5]], "relaxed_in": "r²SCAN0", "starting_structure": "a calculated one from the Materials Project", "before_relaxation": {"space_group": "Fm-3m", "cell": {"a": 4.423}, "sites": [["Ta", "4a", 0, 0, 0], ["N", "4b", 0.5, 0.5, 0.5]]}}, "notes_on_the_results": {"notes": ["Relaxed TaN: space group Fm-3m, 2 atoms in the primitive cell, 10.45 Å³ per atom, 15.49 g/cm³", "Neighbours: Ta has 6 N at 2.19 Å and 12 Ta at 3.09 Å [TaN₆ octahedron]. N has 6 Ta at 2.19 Å.", "Formation energy: −0.942 eV per atom, from bcc Ta (space group Im-3m) and N₂ molecules.", "Magnetism: no moments. No lower state with moments came from a search in r²SCAN, or from a start with high spins in r²SCAN0. r²SCAN0 wasn't started with opposed spins, with which it often opens a gap in a salt whose d levels are partly filled. So such a state may lie lower.", "r²SCAN had relaxed the crystal to 10.62 Å³ per atom.", "Band gap (r²SCAN0): none, so it is a metal."]}, "run_times": {"this_calculation": ["r²SCAN single point, 6 runs (2 atoms): from 2 s (432 k-points, spin-polarised) to 6 s (14×14×14 k-mesh, spin-polarised, light settings) on 4 vCPUs, summing to 20 s.", "r²SCAN relaxation, 2 runs (2 atoms, 4 steps): 5 s (16×16×16 k-mesh) and 22 s (21×21×21 k-mesh) on 4 vCPUs.", "r²SCAN+U single point, 12 runs: from 2 s (2 atoms, 432 k-points, spin-polarised) to 13 s (4 atoms, 1,372 k-points, spin-polarised, light settings) on 4 vCPUs (AMD EPYC), summing to 63 s.", "r²SCAN+U search for the lowest filling of the orbitals (2 atoms, 5×5×5 k-mesh, spin-polarised, light settings): 4 s on 4 vCPUs (AMD EPYC).", "r²SCAN0 single point, 4 runs (2 atoms, 2,000 k-points): from 13 s to 25 s (spin-polarised) on 16 vCPUs (AMD EPYC), summing to 77 s.", "PBEsol+U single point (2 atoms, 5×5×5 k-mesh, spin-polarised): 1 s on 4 vCPUs (Intel Xeon).", "r²SCAN0 relaxation (2 atoms, 2,000 k-points, 4 steps): 44 s on 16 vCPUs (AMD EPYC).", "Together these used 40 vCPU-minutes."]}}